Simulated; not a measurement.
{"material": "amorphous Si₅₆Ti₂₁Ca₁₃B₁₀ oxide", "family": "silicate glasses and oxynitrides", "design": {"base": "Si", "second": "B", "second_percent": 10, "third": "Ti", "third_percent": 21, "fourth": "Ca", "fourth_percent": 13, "nitrogen": 0}, "nominal_atomic_percent": {"B": 3.55, "Ca": 4.61, "O": 64.54, "Si": 19.86, "Ti": 7.45}, "method": "One cell of this glass, which learned potentials quenched from the melt and DFT then relaxed. One cell's values scatter about the glass's. Springs kept the hot anions from pairing. So fast a quench leaves more disorder than a real glass has, and the composition may really crystallise or unmix. VASP then calculated the cells in r²SCAN+rVV10 at one k-point, without spin. A learned potential proposes how the ions follow a strain or a field, and directions in which it slides are pinned. That can leave one cell's modulus a fifth too high. The moduli are Voigt's averages, an upper bound. Neighbours are counted within 1.32 times the cation's usual distance to its three nearest anions, and their means are over the cations. The mean bond length averages each kind of bond's median. The formation energy is from the elements' crystals and molecules, with no correction. The electrons' responses are plain r²SCAN's. The spectrum is of independent electrons on a finer mesh, with the empty bands raised by HSE06's shift. Tauc's line is fitted where α is 30,000 to 200,000 per cm, and no gap is given where it ends well below the cells' lowest transitions. The index is at 633 nm, from ε∞ in a finite field, with that spectrum's dispersion.", "check_against_measurements": {"summary": "Against measurements on dense films and bulk glasses of oxides and oxynitrides, this method's mean error, and its root-mean-square error in a change, were: density 1% low and 5% (45 cases); Young's modulus 18% low and 21% (29 cases); index 1% high and 3% (34 cases); dielectric constant κ 3% low and 37% (76 cases); Tauc gap 13% low and 23% (31 cases, and 1 with no value). Over amorphous materials of all sorts, they were 1% high and 2% for 50 bond lengths, and 1% high and 13% for 53 coordination numbers. No formation energy or thermal conductivity was compared.", "properties": {"density": {"bar": "met", "least_change_taken_as_resolved": "12%"}, "Young's modulus": {"bar": "missed, with an error in a change of 21% (23% among films), against a bar of 11% and 64% for predicting no change", "least_change_taken_as_resolved": "26%"}, "refractive index": {"bar": "missed, with an error in a change of 4.1% among films, against a bar of 3.5% and 19% for predicting no change", "least_change_taken_as_resolved": "7%"}, "dielectric constant κ": {"bar": "missed, with an error in a change of 37% (45% among films), against a bar of 15% and 90% for predicting no change", "least_change_taken_as_resolved": "57%"}, "Tauc gap": {"bar": "missed, with an error in a change of 23%, against a bar of 9% and 39% for predicting no change", "least_change_taken_as_resolved": "26%"}, "mean bond length": {"bar": "missed, with an error in a change of 2.7% among films, against a bar of 2% and 22% for predicting no change", "least_change_taken_as_resolved": "4%"}, "mean coordination number": {"bar": "missed, with an error in a change of 13% (15% among films), against a bar of 10% and 69% for predicting no change", "least_change_taken_as_resolved": "17%"}}}, "atoms_in_the_cell": {"B": 4, "Ca": 4, "O": 64, "Si": 20, "Ti": 7}, "density_g_per_cm3": 2.424, "youngs_modulus_gpa": 50.45, "mean_coordination": 4.286, "mean_bond_length_angstrom": 1.799, "formation_energy_ev_per_atom": -3.002, "bulk_modulus_gpa": 38.01, "shear_modulus_gpa": 19.726, "failures": [], "structure_from_the_learned_potential": {"cubic_cell_side_angstrom": 11.303, "positions_angstrom": {"B": [[5.852, 2.286, 6.305], [6.161, 1.327, 8.571], [1.95, 7.721, 10.722], [9.394, 10.226, 6.601]], "Ca": [[3.659, 3.233, 0.772], [10.457, 1.201, 8.809], [10.709, 5.793, 4.903], [9.863, 6.92, 1.879]], "O": [[6.655, 0.383, 2.396], [9.363, 3.772, 5.251], [1.181, 0.617, 2.065], [8.706, 1.949, 10.634], [9.911, 9.011, 0.355], [6.554, 0.053, 8.879], [4.894, 2.711, 5.445], [2.641, 1.413, 11.282], [2.634, 10.002, 3.252], [6.436, 5.196, 2.116], [4.8, 8.34, 7.827], [8.251, 4.119, 7.672], [8.87, 6.174, 9.164], [9.69, 2.721, 1.64], [6.649, 6.425, 7.805], [7.317, 8.219, 4.998], [8.003, 6.652, 0.324], [9.653, 1.344, 4.148], [5.488, 1.579, 7.422], [1.23, 4.654, 5.529], [0.825, 5.801, 8.555], [0.59, 2.051, 5.815], [4.798, 2.237, 2.815], [6.389, 2.449, 0.741], [7.642, 4.328, 10.63], [10.985, 3.304, 9.158], [10.537, 10.812, 7.046], [3.033, 7.123, 11.285], [8.905, 10.567, 9.815], [5.443, 7.115, 10.111], [2.582, 2.516, 4.276], [8.672, 6.397, 6.409], [3.411, 5.837, 8.99], [9.417, 1.749, 6.951], [8.263, 10.05, 7.321], [3.683, 9.265, 5.575], [6.383, 2.359, 9.441], [0.293, 9.489, 2.251], [2.691, 4.407, 2.387], [8.965, 4.925, 2.994], [7.27, 9.88, 0.423], [7.34, 2.945, 3.171], [0.247, 3.354, 3.491], [2.551, 7.28, 6.921], [5.22, 9.657, 3.427], [9.763, 7.643, 4.019], [0.382, 6.0, 2.617], [4.95, 6.923, 5.699], [0.935, 10.513, 11.165], [8.181, 9.382, 2.911], [7.138, 2.526, 5.998], [1.938, 7.991, 9.381], [9.32, 9.976, 5.252], [4.102, 0.39, 4.63], [5.929, 7.937, 1.611], [0.866, 7.923, 0.212], [11.25, 1.509, 11.158], [1.43, 4.306, 0.03], [4.751, 5.179, 0.08], [6.859, 5.204, 4.65], [7.08, 8.754, 9.116], [9.391, 0.113, 1.007], [0.532, 10.985, 4.475], [10.189, 5.309, 11.185]], "Si": [[8.794, 10.192, 0.131], [3.918, 10.139, 4.222], [9.783, 1.606, 0.539], [0.199, 9.315, 0.653], [4.06, 6.229, 10.407], [6.346, 1.933, 2.315], [8.223, 5.724, 7.775], [7.287, 2.758, 10.715], [2.127, 6.699, 8.37], [5.98, 7.685, 8.687], [4.063, 1.963, 4.291], [8.702, 5.558, 10.659], [1.319, 0.734, 0.433], [3.965, 7.949, 6.451], [1.155, 10.622, 3.059], [7.674, 10.211, 8.798], [7.405, 4.617, 3.247], [8.712, 8.771, 4.325], [1.259, 3.238, 4.881], [8.599, 3.033, 6.473]], "Ti": [[6.582, 9.776, 2.206], [6.2, 6.439, 0.836], [1.069, 4.537, 1.959], [6.771, 6.674, 5.652], [9.697, 2.999, 3.491], [0.266, 4.66, 9.97], [10.741, 0.729, 5.506]]}}, "structure_relaxed_by_dft": {"cubic_cell_side_angstrom": 11.333, "positions_angstrom": {"B": [[5.885, 2.316, 6.297], [6.221, 1.339, 8.563], [1.954, 7.742, 10.737], [9.492, 10.202, 6.631]], "Ca": [[3.66, 3.233, 0.756], [10.524, 1.208, 8.82], [10.72, 5.81, 4.898], [9.877, 6.901, 1.862]], "O": [[6.673, 0.405, 2.394], [9.412, 3.782, 5.268], [1.159, 0.631, 2.062], [8.71, 1.955, 10.689], [9.941, 9.031, 0.404], [6.687, 0.076, 8.791], [4.922, 2.742, 5.436], [2.634, 1.413, 11.31], [2.659, 10.089, 3.27], [6.457, 5.217, 2.117], [4.8, 8.364, 7.858], [8.257, 4.144, 7.677], [8.881, 6.193, 9.184], [9.752, 2.732, 1.647], [6.675, 6.476, 7.82], [7.336, 8.266, 5.028], [8.003, 6.672, 0.316], [9.64, 1.351, 4.179], [5.533, 1.633, 7.43], [1.212, 4.667, 5.528], [0.828, 5.785, 8.574], [0.57, 2.065, 5.844], [4.789, 2.241, 2.821], [6.386, 2.479, 0.752], [7.647, 4.337, 10.649], [10.939, 3.329, 9.194], [10.603, 10.865, 7.062], [3.061, 7.167, 11.287], [8.958, 10.576, 9.868], [5.464, 7.111, 10.129], [2.581, 2.512, 4.321], [8.695, 6.424, 6.419], [3.415, 5.845, 9.012], [9.43, 1.76, 6.989], [8.403, 9.932, 7.384], [3.698, 9.294, 5.592], [6.386, 2.333, 9.493], [0.328, 9.513, 2.275], [2.66, 4.359, 2.379], [8.986, 4.908, 3.0], [7.298, 9.925, 0.443], [7.343, 2.957, 3.176], [0.243, 3.326, 3.501], [2.569, 7.291, 6.943], [5.245, 9.699, 3.45], [9.737, 7.634, 3.979], [0.346, 5.959, 2.616], [4.976, 6.955, 5.721], [0.938, 10.532, 11.211], [8.193, 9.47, 2.948], [7.172, 2.557, 5.979], [1.907, 7.985, 9.391], [9.408, 9.95, 5.281], [4.135, 0.406, 4.671], [5.966, 7.976, 1.622], [0.879, 7.947, 0.216], [11.269, 1.501, 11.171], [1.39, 4.283, 0.025], [4.742, 5.188, 0.087], [6.889, 5.231, 4.659], [7.067, 8.804, 9.173], [9.427, 0.12, 1.028], [0.525, 11.049, 4.477], [10.19, 5.318, 11.213]], "Si": [[8.829, 10.219, 0.158], [3.945, 10.185, 4.249], [9.806, 1.611, 0.542], [0.208, 9.33, 0.678], [4.075, 6.237, 10.426], [6.341, 1.95, 2.322], [8.241, 5.752, 7.786], [7.29, 2.765, 10.752], [2.125, 6.696, 8.382], [5.994, 7.721, 8.714], [4.072, 1.977, 4.31], [8.701, 5.575, 10.679], [1.307, 0.732, 0.429], [3.977, 7.976, 6.471], [1.168, 10.674, 3.07], [7.752, 10.213, 8.817], [7.416, 4.63, 3.254], [8.731, 8.797, 4.333], [1.248, 3.241, 4.894], [8.625, 3.049, 6.487]], "Ti": [[6.596, 9.831, 2.22], [6.204, 6.473, 0.848], [1.035, 4.497, 1.95], [6.79, 6.708, 5.663], [9.715, 2.994, 3.504], [0.237, 4.674, 9.997], [10.76, 0.74, 5.519]]}}, "run_times": ["melt and quench on the learned potential PET-MAD-S 1.6, 6 runs (99 to 104 atoms): 8,684 to 13,304 s each on 4 vCPUs (AMD EPYC).", "r²SCAN+rVV10 relaxation in VASP, 6 runs (99 to 104 atoms): 479 to 847 s each on 16 vCPUs (AMD EPYC, Intel Xeon).", "r²SCAN response to a field in VASP, 4 runs (99 to 102 atoms): 1,122 to 1,382 s each on 16 vCPUs (AMD EPYC, Intel Xeon).", "r²SCAN+rVV10 force constants in VASP, 4 runs (99 to 102 atoms): 485 to 1,128 s each on 16 vCPUs (AMD EPYC, Intel Xeon).", "r²SCAN+rVV10 elastic constants in VASP, 6 runs (99 to 104 atoms): 846 to 1,558 s each on 16 vCPUs (AMD EPYC, Intel Xeon).", "HSE06 levels in VASP, 4 runs (99 to 102 atoms): 137 to 180 s each on 16 vCPUs (AMD EPYC, Intel Xeon).", "r²SCAN optical spectrum in VASP, 4 runs (99 to 102 atoms): 475 to 1,116 s each on 16 vCPUs (AMD EPYC, Intel Xeon).", "r²SCAN response to a field in VASP (again, by damped steps, as the Born charges had missed their sum rule) (101 atoms): 3,281 s on 16 vCPUs (AMD EPYC)."]}